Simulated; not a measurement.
{"formula": "CrN", "space_group": "Fm-3m", "property": "effective masses", "method": {"name": "r²SCAN without spin–orbit coupling or phonons, as the bare bands' conductivity masses, averaged over each edge's carriers at 300 K", "program": "The DFT code and BoltzTraP2 26.3.1", "known_error": "We have no test on magnets, whose masses depend strongly on the functional."}, "notes": ["The distance to the next band is the least at one k-point, among the states within 0.1 eV of the edge.", "The masses are averaged over magnetic domains.", "The moments are held in their order, which a real crystal may have lost at 300 K. Another order, even of nearly the same energy, can halve or double a heavy mass.", "The magnetic cell is 4 times as large as the crystal's primitive cell. That folds the bands, so the next band can be the same one, brought from another wavevector.", "The remaining notes are on the crystal's structure and ground state.", "r²SCAN can choose the wrong magnetic order, or give one to a crystal that really has none."], "caution": "Some of these results are doubtful; see the notes after them.", "values": {"electron_mass_mₑ": 0.22, "electron_density_of_states_mass_mₑ": 0.54, "effective_density_of_conduction_states_at_300_K_per_cm3": 1e+19, "distance_to_the_next_conduction_band_of_its_spin_eV": 0.0, "hole_mass_mₑ": 1.0, "hole_density_of_states_mass_mₑ": 2.9, "effective_density_of_valence_states_at_300_K_per_cm3": 1.2e+20, "distance_to_the_next_valence_band_of_its_spin_eV": 0.0}, "structure": {"cell": {"a": 4.142}, "sites": [["Cr", "4a", 0, 0, 0], ["N", "4b", 0.5, 0.5, 0.5]], "relaxed_in": "r²SCAN", "starting_structure": "a measured one from the Crystallography Open Database"}, "ground_state": {"method": "r²SCAN", "program": "dft", "energy_above_hull_meV_per_atom": 0, "magnetic_order": "antiferromagnetic"}, "notes_on_the_results": {"notes": ["The gap of these bands, 0.28 eV, is well under HSE06's, 1.47, but HSE06 can overstate the gaps of such compounds, so either may be the nearer.", "The real crystal may be a metal, without these band edges.", "The remaining notes are on the crystal's structure and ground state.", "In its magnetic order, a distortion strains the crystal by up to 1.7% and shifts atoms by up to 0.08 Å, which is averaged out in the structure that is given.", "Calculated moments can open a gap as narrow as this crystal's in one that is really a metal, as r²SCAN's do in TaSe₂, though a real gap may also be wider."]}, "run_times": {"this_property": ["r²SCAN single point with band energies, 5 runs (8 atoms, 864 k-points, spin-polarised): from 12 s (bands at 320 k-points) to 27 s (bands at 132 k-points) on 16 vCPUs, summing to 84 s.", "r²SCAN single point with band energies (8 atoms, 864 k-points, bands at 1 k-point, spin-polarised): 32 s on 4 vCPUs (AMD EPYC).", "BoltzTraP2, band interpolation and Boltzmann transport (8 atoms, 10 bands, 635 irreducible k-points): 11 s on 4 vCPUs (Intel Xeon).", "Together these used 25 vCPU-minutes."]}}